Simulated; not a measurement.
{"formula": "AgGa2Te3I", "space_group": "Cm", "property": "refractive index and optical absorption", "method": {"name": "r²SCAN+rVV10 by independent particles, moved to HSE06's gap, without excitons, local fields, phonons or spin–orbit coupling", "program": "dft", "known_error": "In our tests on 54 crystals with direct gaps over 1.2 eV, it missed the refractive index measured below the gap by 3% on average, while Abbe numbers were about a quarter too high, and absorption near the edge was often only half the measured."}, "notes": ["If p, d or f levels of Te and I form a band edge, spin–orbit coupling mixes them, which can brighten a weak or forbidden transition, though not one that parity forbids, and can shrink the spread between polarisations.", "The onsets share the error of HSE06's gap. In our tests on 80 compounds of Cu or Ag, HSE06 missed the measured gap by 0.35 eV on average, and was usually too narrow.", "Coordinates of k are in the reciprocal axes of the conventional cell.", "The remaining notes are on the crystal's structure and ground state.", "r²SCAN+rVV10 puts Cu's and Ag's filled d levels too high, so such a compound's gap is typically 0.6 to 1.1 eV too narrow, and can close."], "caution": "Some of these results are doubtful; see the notes after them.", "structure": {"cell": {"a": 14.104, "b": 4.201, "c": 7.784, "beta": 99.7}, "sites": [["Ag", "2a", 0, 0, 0], ["Ga", "2a", 0.2479, 0, 0.7051], ["Ga", "2a", 0.4933, 0, 0.4778], ["Te", "2a", 0.4346, 0, 0.7784], ["Te", "2a", 0.6841, 0, 0.5078], ["Te", "2a", 0.9245, 0, 0.2972], ["I", "2a", 0.2026, 0, 0.0139]], "relaxed_in": "r²SCAN+rVV10", "starting_structure": "a calculated one, made by putting other elements into a structure from the Materials Project or the Crystallography Open Database and relaxing it with the learned potential PET-OMat"}, "values": {"refractive_index_at_long_wavelengths": 2.76, "electronic_permittivity": 7.61, "refractive_index_at_589_nm": 3.12, "refractive_index_at_589_nm_by_polarisation": {"along b": 2.92, "at 9° from c": 3.17, "nearly perpendicular to the bc plane": 3.25}, "birefringence_at_long_wavelengths": 0.033, "birefringence_at_589_nm": 0.331, "abbe_number": null, "onset_of_direct_absorption_at_1_per_μm_eV": 1.72, "onset_above_band_gap_eV": 0.39, "onset_of_direct_absorption_at_10_per_μm_eV": 2.64, "direct_absorption_at_589_nm_per_μm": 3.5, "efficiency_of_an_ideal_solar_cell_0.5_μm_thick_by_direct_absorption_percent": 25.5}, "ground_state": {"method": "r²SCAN+rVV10", "program": "dft", "energy_above_hull_meV_per_atom": 22, "magnetic_order": "none"}, "notes_on_the_results": {"notes": ["Every transition is moved up by 0.50 eV, which makes the least direct gap 1.33 eV, as in HSE06. That is also its band gap.", "The transition across r²SCAN+rVV10's least direct gap, at the zone-boundary point k = (1, 0, 0), is weak: its Kane energy 2|p|²/m is 0.04 eV, as a mean over polarisations. The first transition at that point whose mean Kane energy is 1 eV or more lies 0.94 eV higher.", "Direct absorption that is under 1 per μm, but can still matter in a thick piece, begins at the least direct gap of 1.33 eV.", "Some polarisation reaches 1 per μm at 1.38 eV, and at 1.94 eV all of them do, a spread of 0.57 eV. The first polarisation lies along b and the last at 35° from a, 90° apart. In between, the strongest absorption falls back to 1.8 per μm, at 1.56 eV.", "Up to 8 eV, the mean ε₂, smoothed by 0.1 eV, has peaks of 10 at 4.5 eV and 9.9 at 5.7 eV.", "Light of 589 nm lies above the direct gap, so the index there is the real part of a complex one, which we haven't tested and which can change fast with the wavelength. The mean index rises by 0.3154 from 656 to 486 nm, for an Abbe number of 6.7, which doesn't count, since the crystal absorbs at or near those wavelengths.", "Sunlight (AM1.5G) offers 35.2 mA/cm² above the band gap of 1.33 eV, of which a film 500 nm thick on a mirror, with no reflection at its front, absorbs 26.9. With only the radiative loss of a perfect absorber with that gap, a film's efficiency would be 25.5%.", "Spin–orbit coupling, which is left out, narrows the least direct gap by 0.13 eV, and may move the onsets by as much."]}, "run_times": {"this_property": ["HSE06 single point with band energies (7 atoms, 80 k-points, bands at 3 k-points): 56 s on 16 vCPUs (Intel Xeon).", "r²SCAN+rVV10 single point with independent-particle optics (7 atoms, 144 k-points, 72-point k-mesh for the optics, 95 bands, k·p interpolation between the k-points): 2.0 min on 4 vCPUs (Intel Xeon).", "r²SCAN+rVV10 single point with independent-particle optics (7 atoms, 144 k-points, 1 k-point for the optics, 13 empty bands): 2.1 min on 4 vCPUs (Intel Xeon).", "Together these used 31 vCPU-minutes."]}}